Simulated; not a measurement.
{"formula": "VPd5", "space_group": "Amm2", "property": "altermagnetism and spin splitting", "method": {"name": "r²SCAN", "program": "dft", "known_error": "Its classing of a given order agreed with a second analysis for all 137 antiferromagnets in our tests, so it is as sure as the calculated order and structure."}, "notes": ["The remaining notes are on the crystal's structure and ground state.", "r²SCAN can give a metal moments that are too large, or that the real one lacks, and can choose the wrong order."], "values": {"is_altermagnet": false, "largest_spin_moment_within_a_sphere_μB": 1.47}, "structure": {"cell": {"a": 4.468, "b": 2.787, "c": 14.167}, "sites": [["V", "2a", 0, 0, 0], ["Pd", "2a", 0, 0, 0.3375], ["Pd", "2a", 0, 0, 0.6584], ["Pd", "2b", 0.5, 0, 0.1081], ["Pd", "2b", 0.5, 0, 0.444], ["Pd", "2b", 0.5, 0, 0.7758]], "relaxed_in": "r²SCAN", "starting_structure": "a calculated one from the Alexandria database"}, "ground_state": {"method": "r²SCAN", "program": "dft", "energy_above_hull_meV_per_atom": 42, "magnetic_order": "antiferromagnetic"}, "notes_on_the_results": {"notes": ["In the calculated order, spins are opposed in all of the V–V pairs at 2.79 Å. The real crystal's pattern can be another.", "It isn't an altermagnet, since a translation takes one spin's atoms to the other's, which makes the two spins' bands the same at every k-point. None of the orders that were searched is one.", "The remaining notes are on the crystal's structure and ground state.", "The crystal lies 42 meV per atom above another structure of this formula, one from Alexandria in space group Cmmm."]}}